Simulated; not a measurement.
{"series": "Loss of a proton from Mo(VI) with n × catecholate, at a net charge of 0", "what_changes": "the number of ligands, n", "about": "These values are gathered from the members' own records, and the series may have further members that aren't given here. A pair of members is compared in the methods that have both. The methods disagree on it if two put it in opposite orders, each by more than any stated margin, and it's otherwise too close to tell if one is within that margin. Signs are counted likewise. A percentage is null where the mean size is within the margin. Agreement between methods doesn't show that they're right.", "quantities": [{"quantity": "pKa, with 12 outer waters", "methods_and_checks": ["Single points in def2-TZVPD and SMD water, with any CCSD(T) in a local approximation (DLPNO) and near its basis limit, on B3LYP-D4's structures and vibrations of the lowest forms that a learned potential proposed, at 25 °C. Any CCSD(T) has ωB97M-V's outer waters. All methods share their arrangements, which scatter by about 6 kJ/mol a solute, so small differences between members may be chance. Against 183 pKa values of complexes and oxoacids that were measured, or follow from measured constants, ωB97M-V's values with 12 outer waters were 1.6 powers of ten off on average (26% of their mean size), with a mean error of −0.3. The other methods' average misses were: PBE0-D3(BJ) 2.2, r²SCAN-D4 2.6, CCSD(T) 2.1 (on 81). Between like-charged cases that differ only in the ion or the ligand, the 1548 changes were off by 55% of their measured mean size, and 90% of the 1221 of a power of ten or more had the right sign. Within one oxidation state, the 563 changes were off by 80% of their measured mean size, and 85% of the 362 of a power of ten or more had the right sign. The check of ωB97M-V, whose marks were 2 powers of ten, 50% and 85%, was missed. ", {"for": ["n = 1"], "about": "The local approximation can err more for a metal's oxo ions than for other species. On seven such reactions it was within 0.04 eV of canonical CCSD(T) for four, and off by 1.0, 2.2 and 2.3 powers of ten for the rest, the last being for HMnO₄'s pKa with no outer waters, which it puts at −2.0 against the canonical −4.3 (about 50% off)."}], "members": [{"member": "n = 1", "note": "[MoO₂(C₆H₅O₂)(OH)(H₂O)] ⇌ [MoO₂(C₆H₄O₂)(OH)(H₂O)]⁻ + H⁺.", "ωB97M-V": 6.3, "PBE0-D3(BJ)": 5.5, "r²SCAN-D4": 5.0, "CCSD(T)": 7.2}, {"member": "n = 2", "note": "[MoO₂(C₆H₅O₂)₂] + H₂O ⇌ [MoO₂(C₆H₄O₂)(C₆H₅O₂)(H₂O)]⁻ + H⁺.", "ωB97M-V": 3.6, "PBE0-D3(BJ)": 2.7, "r²SCAN-D4": 0.6}], "agreement": {"margin": 0.5, "all methods": {"on_each_member's_sign": {"agree": 2, "disagree": 0}, "on_each_pair's_order": {"agree": 1, "disagree": 0}}, "PBE0-D3(BJ) against ωB97M-V": {"on_each_member's_sign": {"agree": 2, "disagree": 0}, "on_each_pair's_order": {"agree": 1, "disagree": 0}, "mean_difference": -0.85, "mean_absolute_difference_as_percent_of_the_mean_size": 17.2, "mean_absolute_difference_in_changes_between_members_as_percent_of_their_mean_size": 3.7}, "r²SCAN-D4 against ωB97M-V": {"on_each_member's_sign": {"agree": 2, "disagree": 0}, "on_each_pair's_order": {"agree": 1, "disagree": 0}, "mean_difference": -2.15, "mean_absolute_difference_as_percent_of_the_mean_size": 43.4, "mean_absolute_difference_in_changes_between_members_as_percent_of_their_mean_size": 63.0}}}, {"quantity": "pKa, with no outer waters", "methods_and_checks": ["Single points in def2-TZVPD and SMD water, with any CCSD(T) in a local approximation (DLPNO) and near its basis limit, on B3LYP-D4's structures and vibrations of the lowest forms that a learned potential proposed, at 25 °C. Each species' form was chosen by ωB97M-V, allowing for outer waters, and so needn't be its lowest without them, or in another method. Against 184 pKa values of complexes and oxoacids that were measured, or follow from measured constants, ωB97M-V's values with no outer waters were 3.7 powers of ten off on average (61% of their mean size), with a mean error of −1.6. The other methods' average misses were: PBE0-D3(BJ) 3.7, r²SCAN-D4 3.6, LC-ωPBE-D3(BJ) 3.8, CCSD(T) 4.3 (on 98). Between like-charged cases that differ only in the ion or the ligand, the 1583 changes were off by 91% of their measured mean size, and 87% of the 1256 of a power of ten or more had the right sign. Within one oxidation state, the 564 changes were off by 118% of their measured mean size, and 85% of the 363 of a power of ten or more had the right sign. The check of ωB97M-V, whose marks were 2 powers of ten, 50% and 85%, was missed. ", {"for": ["n = 1"], "about": "The local approximation can err more for a metal's oxo ions than for other species. On seven such reactions it was within 0.04 eV of canonical CCSD(T) for four, and off by 1.0, 2.2 and 2.3 powers of ten for the rest, the last being for HMnO₄'s pKa with no outer waters, which it puts at −2.0 against the canonical −4.3 (about 50% off)."}], "members": [{"member": "n = 1", "note": "[MoO₂(C₆H₅O₂)(OH)(H₂O)] ⇌ [MoO₂(C₆H₄O₂)(OH)(H₂O)]⁻ + H⁺.", "ωB97M-V": -1.8, "PBE0-D3(BJ)": 0.2, "r²SCAN-D4": -1.7, "LC-ωPBE-D3(BJ)": 1.2, "CCSD(T)": 0.7}, {"member": "n = 2", "note": "[MoO₂(C₆H₅O₂)₂] + H₂O ⇌ [MoO₂(C₆H₄O₂)(C₆H₅O₂)(H₂O)]⁻ + H⁺.", "ωB97M-V": -1.3, "PBE0-D3(BJ)": 0.2, "r²SCAN-D4": -2.2, "LC-ωPBE-D3(BJ)": 1.9}], "agreement": {"margin": 0.5, "all methods": {"on_each_member's_sign": {"agree": 0, "disagree": 2}, "on_each_pair's_order": {"agree": 0, "disagree": 0, "too_close_to_tell": 1}}, "PBE0-D3(BJ) against ωB97M-V": {"on_each_member's_sign": {"agree": 0, "disagree": 0, "too_close_to_tell": 2}, "on_each_pair's_order": {"agree": 0, "disagree": 0, "too_close_to_tell": 1}, "mean_difference": 1.75, "mean_absolute_difference_as_percent_of_the_mean_size": 112.9, "mean_absolute_difference_in_changes_between_members_as_percent_of_their_mean_size": null}, "r²SCAN-D4 against ωB97M-V": {"on_each_member's_sign": {"agree": 2, "disagree": 0}, "on_each_pair's_order": {"agree": 0, "disagree": 0, "too_close_to_tell": 1}, "mean_difference": -0.4, "mean_absolute_difference_as_percent_of_the_mean_size": 32.3, "mean_absolute_difference_in_changes_between_members_as_percent_of_their_mean_size": null}, "LC-ωPBE-D3(BJ) against ωB97M-V": {"on_each_member's_sign": {"agree": 0, "disagree": 2}, "on_each_pair's_order": {"agree": 0, "disagree": 0, "too_close_to_tell": 1}, "mean_difference": 3.1, "mean_absolute_difference_as_percent_of_the_mean_size": 200.0, "mean_absolute_difference_in_changes_between_members_as_percent_of_their_mean_size": null}}}]}